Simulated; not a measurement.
{"formula": "Rb3Nb2AsSe11", "space_group": "Cc", "property": "orbital make-up of the electronic states", "method": {"name": "r²SCAN+rVV10, with Löwdin's projections of the states", "program": "our DFT code", "known_error": "In our tests on 61 crystals, our DFT code and VASP agreed within 0.05 eV on a centre and 1 point on a share nine times in ten, but another choice of orbitals often changes a share by 10 to 60% of itself, and typically moves a centre by 0.1 eV, or by 0.3 for an early metal's d and 0.7 for a metal's p."}, "notes": ["Our DFT code projects the states on free atoms' orbitals, made orthogonal by Löwdin's method, and our own script averages over energy, so counts and shares are approximate.", "A shell's centre is the mean energy of the middle 80% of its filled states, over all its element's atoms, and its marks are the means around their 10% and 90% points. Its count includes its share of the bonds, so a formally empty shell has one too.", "Energies are from the valence-band top, and states are counted down to −17 eV. A shell may have gaps between its marks, so its centre is a mean and needn't be a level. Weight in a distant band can pull a mark far out, and the centre too.", "The shares of the highest filled and the lowest empty state are means over any states that are degenerate with them. Those within 0.3 eV can differ, since a flatter band nearby can outweigh that state.", "The rest of the states lies in shells that aren't named, such as most elements' outer s, or in no orbital, as between the atoms. Most metals' empty p shells aren't projected on, so their neighbours' counts and shares take in part of that weight.", "These states are calculated without spin–orbit coupling, which would split Rb 4p and Se 4p.", "The remaining notes are on the crystal's structure and ground state.", "The gap in r²SCAN+rVV10 is typically 20 to 30% too narrow, by our tests."], "structure": {"cell": {"a": 15.099, "b": 13.216, "c": 10.045, "beta": 99.97}, "sites": [["Rb", "4a", 0, 0.0676, 0], ["Rb", "4a", 0.1114, 0.4211, 0.7562], ["Rb", "4a", 0.2482, 0.0783, 0.6703], ["Nb", "4a", 0.1993, 0.2283, 0.2735], ["Nb", "4a", 0.3822, 0.2957, 0.0871], ["As", "4a", 0.4641, 0.1577, 0.8219], ["Se", "4a", 0.0334, 0.168, 0.6738], ["Se", "4a", 0.0882, 0.3101, 0.0775], ["Se", "4a", 0.1176, 0.343, 0.4311], ["Se", "4a", 0.1298, 0.0792, 0.3315], ["Se", "4a", 0.2028, 0.2056, 0.0145], ["Se", "4a", 0.296, 0.4635, 0.0263], ["Se", "4a", 0.3052, 0.4059, 0.2493], ["Se", "4a", 0.3307, 0.2514, 0.4792], ["Se", "4a", 0.3679, 0.1613, 0.2927], ["Se", "4a", 0.3948, 0.3198, 0.8294], ["Se", "4a", 0.3943, 0.1, 0.0102]], "relaxed_in": "r²SCAN+rVV10", "starting_structure": "a measured one from the Crystallography Open Database"}, "values": {"filled_shells": {"Rb 4p": {"electrons_per_atom": 6.0, "centre_eV": -10.51, "lower_mark_eV": -10.8, "upper_mark_eV": -10.2}, "Nb 4d": {"electrons_per_atom": 4.0, "centre_eV": null, "lower_mark_eV": null, "upper_mark_eV": -1.1}, "As 4s": {"electrons_per_atom": 1.8, "centre_eV": -10.55, "lower_mark_eV": -14.2, "upper_mark_eV": -4.4}, "As 4p": {"electrons_per_atom": 3.0, "centre_eV": null, "lower_mark_eV": null, "upper_mark_eV": -0.9}, "Se 4p": {"electrons_per_atom": 4.4, "centre_eV": -2.31, "lower_mark_eV": -5.0, "upper_mark_eV": -0.4}}, "shares_within_0.3_eV_of_the_valence_band_top_percent": {"Se 4p": 90, "Nb 4d": 4, "As 4p": 2, "As 4s": 1, "the rest": 3}, "shares_within_0.3_eV_of_the_conduction_band_bottom_percent": {"Se 4p": 47, "Nb 4d": 31, "As 4p": 11, "As 4s": 1, "the rest": 10}, "shares_of_the_highest_filled_state_percent": {"Se 4p": 87, "As 4p": 4, "Nb 4d": 3, "As 4s": 2, "the rest": 3}, "shares_of_the_lowest_empty_state_percent": {"Se 4p": 53, "Nb 4d": 21, "As 4p": 12, "As 4s": 1, "the rest": 12}}, "ground_state": {"method": "r²SCAN+rVV10", "program": "our DFT code", "energy_above_hull_meV_per_atom": 0, "magnetic_order": "none"}, "notes_on_the_results": {"notes": ["Part of Nb 4d lies far down, among the s bands, which pull its lower mark down to −8.5 eV, and can pull its centre too, which comes out at −2.70 eV, so neither is given as a value.", "Part of As 4p lies far down, among the s bands, which pull its lower mark down to −10.6 eV, and can pull its centre too, which comes out at −3.79 eV, so neither is given as a value.", "The highest energy at which Rb 4p holds most of the states is −10.11 eV, and the next band begins 0.80 eV above that."]}, "run_times": {"this_property": ["Our DFT code, r²SCAN+rVV10 single point with density of states (34 atoms, 3×3×3 k-mesh, 6×6×6 k-mesh for the density of states): 9.4 min on 16 vCPUs (AMD EPYC)."]}}